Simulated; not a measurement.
{"series": "On YF₃(010), MCl₄ hands one Cl to one Y atom, and leaves with one of the surface's halogen atoms", "what_changes": "the central atom M", "about": "These values are gathered from the members' own records, and the series may have further members that aren't given here. A pair of members is compared in the methods that have both. The methods disagree on it if two put it in opposite orders, each by more than any stated margin, and it's otherwise too close to tell if one is within that margin. Signs are counted likewise. A percentage is null where the mean size is within the margin. Agreement between methods doesn't show that they're right.", "quantities": [{"quantity": "the barrier from the lowest earlier minimum on the surface to the saddle, in eV", "methods_and_checks": ["A model of a step in thermal atomic layer etching. Materials and reagents are varied systematically, so this pair needn't be a known or workable etch. A star marks what is bound to the surface. Each gas is the one written molecule, though some would condense or form dimers, as those of Al and Ga do strongly. Plane-wave PAW DFT on slabs in the DFT code, with no zero-point terms. A learned potential proposed the structures, r²SCAN+rVV10 converged them, and any other method is a single point on those. This sort missed our check against the temperatures at which chlorosilanes begin to exchange Cl for F on fluoride powders, which tests only an order. Over 14 cases, the path's highest point over the free reagent in r²SCAN+rVV10 put 16 of 22 like pairs (73%) in the measured order, where the mark was 75% and chance gives 50%. No other reagent or sort of surface was tested. Si(CH₃)₄, which doesn't react, lay above SiCl₄ on 5 of the 5 fluorides that have both values, where the mark was 5 of 6. No single step's measured barrier was found. RPBE has no dispersion term, so can put a state that dispersion binds, as it does a large adsorbed molecule, far too high. The methods' agreement is therefore also counted without it. A search with twice the effort and another seed led DFT to a highest saddle or a product over 0.1 eV lower in 8 of 28 repeated cases (by up to 1.19 eV), and to another sort of outcome in 3. On bare oxides alone, it found a lower one in 4 of 7. "], "members": [{"member": "Si", "note": "F* + SiCl₄ → Cl* + SiFCl₃. Si goes to a bridging F of the same Y atom.", "r²SCAN+rVV10": 0.76, "HSE06-D3(BJ)": 0.72, "rev-vdW-DF2": 0.8, "RPBE": 1.02, "ωB97M-V": 0.79}, {"member": "Ti", "note": "F* + TiCl₄ → Cl* + TiFCl₃. Ti goes to a bridging F of the same Y atom. The Ti–F bond is already made at the path's start, and its forming may have a barrier. In r²SCAN+rVV10 this path's own products lie 0.4 eV above the saddle. Its own record lists a doubt. Its saddle is very loose, or another motion's.", "r²SCAN+rVV10": 0.54, "HSE06-D3(BJ)": 0.46, "rev-vdW-DF2": 0.48, "RPBE": 0.28, "ωB97M-V": 0.56}], "agreement": {"margin": 0.03, "all methods but RPBE": {"on_each_member's_sign": {"agree": 2, "disagree": 0}, "on_each_pair's_order": {"agree": 1, "disagree": 0}}, "all methods": {"on_each_member's_sign": {"agree": 2, "disagree": 0}, "on_each_pair's_order": {"agree": 1, "disagree": 0}}, "HSE06-D3(BJ) against r²SCAN+rVV10": {"on_each_member's_sign": {"agree": 2, "disagree": 0}, "on_each_pair's_order": {"agree": 1, "disagree": 0}, "mean_difference": -0.06, "mean_absolute_difference_as_percent_of_the_mean_size": 9.2, "mean_absolute_difference_in_changes_between_members_as_percent_of_their_mean_size": 18.2}, "rev-vdW-DF2 against r²SCAN+rVV10": {"on_each_member's_sign": {"agree": 2, "disagree": 0}, "on_each_pair's_order": {"agree": 1, "disagree": 0}, "mean_difference": -0.01, "mean_absolute_difference_as_percent_of_the_mean_size": 7.7, "mean_absolute_difference_in_changes_between_members_as_percent_of_their_mean_size": 45.5}, "ωB97M-V against r²SCAN+rVV10": {"on_each_member's_sign": {"agree": 2, "disagree": 0}, "on_each_pair's_order": {"agree": 1, "disagree": 0}, "mean_difference": 0.025, "mean_absolute_difference_as_percent_of_the_mean_size": 3.8, "mean_absolute_difference_in_changes_between_members_as_percent_of_their_mean_size": 4.5}, "RPBE against r²SCAN+rVV10": {"on_each_member's_sign": {"agree": 2, "disagree": 0}, "on_each_pair's_order": {"agree": 1, "disagree": 0}, "mean_difference": 0.0, "mean_absolute_difference_as_percent_of_the_mean_size": 40.0, "mean_absolute_difference_in_changes_between_members_as_percent_of_their_mean_size": 236.4}}}, {"quantity": "the largest rise on the whole way from the reactants to the products, any desorption included, in eV", "methods_and_checks": ["A model of a step in thermal atomic layer etching. Materials and reagents are varied systematically, so this pair needn't be a known or workable etch. A star marks what is bound to the surface. Each gas is the one written molecule, though some would condense or form dimers, as those of Al and Ga do strongly. Plane-wave PAW DFT on slabs in the DFT code, with no zero-point terms. A learned potential proposed the structures, r²SCAN+rVV10 converged them, and any other method is a single point on those. This sort missed our check against the temperatures at which chlorosilanes begin to exchange Cl for F on fluoride powders, which tests only an order. Over 14 cases, the path's highest point over the free reagent in r²SCAN+rVV10 put 16 of 22 like pairs (73%) in the measured order, where the mark was 75% and chance gives 50%. No other reagent or sort of surface was tested. Si(CH₃)₄, which doesn't react, lay above SiCl₄ on 5 of the 5 fluorides that have both values, where the mark was 5 of 6. No single step's measured barrier was found. RPBE has no dispersion term, so can put a state that dispersion binds, as it does a large adsorbed molecule, far too high. The methods' agreement is therefore also counted without it. A search with twice the effort and another seed led DFT to a highest saddle or a product over 0.1 eV lower in 8 of 28 repeated cases (by up to 1.19 eV), and to another sort of outcome in 3. On bare oxides alone, it found a lower one in 4 of 7. "], "members": [{"member": "Si", "note": "F* + SiCl₄ → Cl* + SiFCl₃. Si goes to a bridging F of the same Y atom.", "r²SCAN+rVV10": 0.76, "HSE06-D3(BJ)": 0.72, "rev-vdW-DF2": 0.8, "RPBE": 1.4, "ωB97M-V": 0.79}, {"member": "Ti", "note": "F* + TiCl₄ → Cl* + TiFCl₃. Ti goes to a bridging F of the same Y atom. The Ti–F bond is already made at the path's start, and its forming may have a barrier. In r²SCAN+rVV10 this path's own products lie 0.4 eV above the saddle. In r²SCAN+rVV10 it is the leaving molecule's desorption (with any later settling of the surface), after the exchange, from the most strongly bound state that a separate search found, into which no path was calculated. Along the path alone it's 0.97 eV. Its own record lists a doubt.", "r²SCAN+rVV10": 1.25, "HSE06-D3(BJ)": 1.23, "rev-vdW-DF2": 0.91, "RPBE": 0.77, "ωB97M-V": 1.22}], "agreement": {"margin": 0.03, "all methods but RPBE": {"on_each_member's_sign": {"agree": 2, "disagree": 0}, "on_each_pair's_order": {"agree": 1, "disagree": 0}}, "all methods": {"on_each_member's_sign": {"agree": 2, "disagree": 0}, "on_each_pair's_order": {"agree": 0, "disagree": 1}}, "HSE06-D3(BJ) against r²SCAN+rVV10": {"on_each_member's_sign": {"agree": 2, "disagree": 0}, "on_each_pair's_order": {"agree": 1, "disagree": 0}, "mean_difference": -0.03, "mean_absolute_difference_as_percent_of_the_mean_size": 3.0, "mean_absolute_difference_in_changes_between_members_as_percent_of_their_mean_size": 4.1}, "rev-vdW-DF2 against r²SCAN+rVV10": {"on_each_member's_sign": {"agree": 2, "disagree": 0}, "on_each_pair's_order": {"agree": 1, "disagree": 0}, "mean_difference": -0.15, "mean_absolute_difference_as_percent_of_the_mean_size": 18.9, "mean_absolute_difference_in_changes_between_members_as_percent_of_their_mean_size": 77.6}, "ωB97M-V against r²SCAN+rVV10": {"on_each_member's_sign": {"agree": 2, "disagree": 0}, "on_each_pair's_order": {"agree": 1, "disagree": 0}, "mean_difference": 0.0, "mean_absolute_difference_as_percent_of_the_mean_size": 3.0, "mean_absolute_difference_in_changes_between_members_as_percent_of_their_mean_size": 12.2}, "RPBE against r²SCAN+rVV10": {"on_each_member's_sign": {"agree": 2, "disagree": 0}, "on_each_pair's_order": {"agree": 0, "disagree": 1}, "mean_difference": 0.08, "mean_absolute_difference_as_percent_of_the_mean_size": 55.7, "mean_absolute_difference_in_changes_between_members_as_percent_of_their_mean_size": 228.6}}}, {"quantity": "the saddle's energy from the gas, in eV", "methods_and_checks": ["A model of a step in thermal atomic layer etching. Materials and reagents are varied systematically, so this pair needn't be a known or workable etch. A star marks what is bound to the surface. Each gas is the one written molecule, though some would condense or form dimers, as those of Al and Ga do strongly. Plane-wave PAW DFT on slabs in the DFT code, with no zero-point terms. A learned potential proposed the structures, r²SCAN+rVV10 converged them, and any other method is a single point on those. This sort missed our check against the temperatures at which chlorosilanes begin to exchange Cl for F on fluoride powders, which tests only an order. Over 14 cases, the path's highest point over the free reagent in r²SCAN+rVV10 put 16 of 22 like pairs (73%) in the measured order, where the mark was 75% and chance gives 50%. No other reagent or sort of surface was tested. Si(CH₃)₄, which doesn't react, lay above SiCl₄ on 5 of the 5 fluorides that have both values, where the mark was 5 of 6. No single step's measured barrier was found. RPBE has no dispersion term, so can put a state that dispersion binds, as it does a large adsorbed molecule, far too high. The methods' agreement is therefore also counted without it. A search with twice the effort and another seed led DFT to a highest saddle or a product over 0.1 eV lower in 8 of 28 repeated cases (by up to 1.19 eV), and to another sort of outcome in 3. On bare oxides alone, it found a lower one in 4 of 7. "], "members": [{"member": "Si", "note": "F* + SiCl₄ → Cl* + SiFCl₃. Si goes to a bridging F of the same Y atom.", "r²SCAN+rVV10": 0.22, "HSE06-D3(BJ)": 0.12, "rev-vdW-DF2": 0.4, "RPBE": 1.4, "ωB97M-V": 0.24}, {"member": "Ti", "note": "F* + TiCl₄ → Cl* + TiFCl₃. Ti goes to a bridging F of the same Y atom. The Ti–F bond is already made at the path's start, and its forming may have a barrier. In r²SCAN+rVV10 this path's own products lie 0.4 eV above the saddle. Its own record lists a doubt. Its saddle is very loose, or another motion's.", "r²SCAN+rVV10": -0.53, "HSE06-D3(BJ)": -0.63, "rev-vdW-DF2": -0.25, "RPBE": 0.77, "ωB97M-V": -0.5}], "agreement": {"margin": 0.03, "all methods but RPBE": {"on_each_member's_sign": {"agree": 2, "disagree": 0}, "on_each_pair's_order": {"agree": 1, "disagree": 0}}, "all methods": {"on_each_member's_sign": {"agree": 1, "disagree": 1}, "on_each_pair's_order": {"agree": 1, "disagree": 0}}, "HSE06-D3(BJ) against r²SCAN+rVV10": {"on_each_member's_sign": {"agree": 2, "disagree": 0}, "on_each_pair's_order": {"agree": 1, "disagree": 0}, "mean_difference": -0.1, "mean_absolute_difference_as_percent_of_the_mean_size": 26.7, "mean_absolute_difference_in_changes_between_members_as_percent_of_their_mean_size": 0.0}, "rev-vdW-DF2 against r²SCAN+rVV10": {"on_each_member's_sign": {"agree": 2, "disagree": 0}, "on_each_pair's_order": {"agree": 1, "disagree": 0}, "mean_difference": 0.23, "mean_absolute_difference_as_percent_of_the_mean_size": 61.3, "mean_absolute_difference_in_changes_between_members_as_percent_of_their_mean_size": 13.3}, "ωB97M-V against r²SCAN+rVV10": {"on_each_member's_sign": {"agree": 2, "disagree": 0}, "on_each_pair's_order": {"agree": 1, "disagree": 0}, "mean_difference": 0.025, "mean_absolute_difference_as_percent_of_the_mean_size": 6.7, "mean_absolute_difference_in_changes_between_members_as_percent_of_their_mean_size": 1.3}, "RPBE against r²SCAN+rVV10": {"on_each_member's_sign": {"agree": 1, "disagree": 1}, "on_each_pair's_order": {"agree": 1, "disagree": 0}, "mean_difference": 1.24, "mean_absolute_difference_as_percent_of_the_mean_size": 330.7, "mean_absolute_difference_in_changes_between_members_as_percent_of_their_mean_size": 16.0}}}, {"quantity": "the adsorption energy, in eV", "methods_and_checks": ["A model of a step in thermal atomic layer etching. Materials and reagents are varied systematically, so this pair needn't be a known or workable etch. A star marks what is bound to the surface. Each gas is the one written molecule, though some would condense or form dimers, as those of Al and Ga do strongly. Plane-wave PAW DFT on slabs in the DFT code, with no zero-point terms. A learned potential proposed the structures, r²SCAN+rVV10 converged them, and any other method is a single point on those. This sort missed our check against the temperatures at which chlorosilanes begin to exchange Cl for F on fluoride powders, which tests only an order. Over 14 cases, the path's highest point over the free reagent in r²SCAN+rVV10 put 16 of 22 like pairs (73%) in the measured order, where the mark was 75% and chance gives 50%. No other reagent or sort of surface was tested. Si(CH₃)₄, which doesn't react, lay above SiCl₄ on 5 of the 5 fluorides that have both values, where the mark was 5 of 6. No single step's measured barrier was found. RPBE has no dispersion term, so can put a state that dispersion binds, as it does a large adsorbed molecule, far too high. The methods' agreement is therefore also counted without it. A search with twice the effort and another seed led DFT to a highest saddle or a product over 0.1 eV lower in 8 of 28 repeated cases (by up to 1.19 eV), and to another sort of outcome in 3. On bare oxides alone, it found a lower one in 4 of 7. "], "members": [{"member": "Si", "note": "F* + SiCl₄ → Cl* + SiFCl₃.", "r²SCAN+rVV10": -0.54, "HSE06-D3(BJ)": -0.6, "rev-vdW-DF2": -0.39, "RPBE": 0.39, "ωB97M-V": -0.55}, {"member": "Ti", "note": "F* + TiCl₄ → Cl* + TiFCl₃. The gas is bound as an adduct, by its Ti to the surface's F. Its own record lists a doubt.", "r²SCAN+rVV10": -1.07, "HSE06-D3(BJ)": -1.09, "rev-vdW-DF2": -0.73, "RPBE": 0.5, "ωB97M-V": -1.06}], "agreement": {"margin": 0.03, "all methods but RPBE": {"on_each_member's_sign": {"agree": 2, "disagree": 0}, "on_each_pair's_order": {"agree": 1, "disagree": 0}}, "all methods": {"on_each_member's_sign": {"agree": 0, "disagree": 2}, "on_each_pair's_order": {"agree": 0, "disagree": 1}}, "HSE06-D3(BJ) against r²SCAN+rVV10": {"on_each_member's_sign": {"agree": 2, "disagree": 0}, "on_each_pair's_order": {"agree": 1, "disagree": 0}, "mean_difference": -0.04, "mean_absolute_difference_as_percent_of_the_mean_size": 5.0, "mean_absolute_difference_in_changes_between_members_as_percent_of_their_mean_size": 7.5}, "rev-vdW-DF2 against r²SCAN+rVV10": {"on_each_member's_sign": {"agree": 2, "disagree": 0}, "on_each_pair's_order": {"agree": 1, "disagree": 0}, "mean_difference": 0.245, "mean_absolute_difference_as_percent_of_the_mean_size": 30.4, "mean_absolute_difference_in_changes_between_members_as_percent_of_their_mean_size": 35.8}, "ωB97M-V against r²SCAN+rVV10": {"on_each_member's_sign": {"agree": 2, "disagree": 0}, "on_each_pair's_order": {"agree": 1, "disagree": 0}, "mean_difference": 0.0, "mean_absolute_difference_as_percent_of_the_mean_size": 1.2, "mean_absolute_difference_in_changes_between_members_as_percent_of_their_mean_size": 3.8}, "RPBE against r²SCAN+rVV10": {"on_each_member's_sign": {"agree": 0, "disagree": 2}, "on_each_pair's_order": {"agree": 0, "disagree": 1}, "mean_difference": 1.25, "mean_absolute_difference_as_percent_of_the_mean_size": 155.3, "mean_absolute_difference_in_changes_between_members_as_percent_of_their_mean_size": 120.8}}}, {"quantity": "the reaction energy, in eV", "methods_and_checks": ["A model of a step in thermal atomic layer etching. Materials and reagents are varied systematically, so this pair needn't be a known or workable etch. A star marks what is bound to the surface. Each gas is the one written molecule, though some would condense or form dimers, as those of Al and Ga do strongly. Plane-wave PAW DFT on slabs in the DFT code, with no zero-point terms. A learned potential proposed the structures, r²SCAN+rVV10 converged them, and any other method is a single point on those. This sort missed our check against the temperatures at which chlorosilanes begin to exchange Cl for F on fluoride powders, which tests only an order. Over 14 cases, the path's highest point over the free reagent in r²SCAN+rVV10 put 16 of 22 like pairs (73%) in the measured order, where the mark was 75% and chance gives 50%. No other reagent or sort of surface was tested. Si(CH₃)₄, which doesn't react, lay above SiCl₄ on 5 of the 5 fluorides that have both values, where the mark was 5 of 6. No single step's measured barrier was found. RPBE has no dispersion term, so can put a state that dispersion binds, as it does a large adsorbed molecule, far too high. The methods' agreement is therefore also counted without it. A search with twice the effort and another seed led DFT to a highest saddle or a product over 0.1 eV lower in 8 of 28 repeated cases (by up to 1.19 eV), and to another sort of outcome in 3. On bare oxides alone, it found a lower one in 4 of 7. "], "members": [{"member": "Si", "note": "F* + SiCl₄ → Cl* + SiFCl₃.", "r²SCAN+rVV10": -0.42, "HSE06-D3(BJ)": -0.43, "rev-vdW-DF2": -0.32, "RPBE": -0.16, "ωB97M-V": -0.44}, {"member": "Ti", "note": "F* + TiCl₄ → Cl* + TiFCl₃. Its own record lists a doubt.", "r²SCAN+rVV10": -0.09, "HSE06-D3(BJ)": -0.14, "rev-vdW-DF2": -0.04, "RPBE": 0.06, "ωB97M-V": -0.16}], "agreement": {"margin": 0.03, "all methods but RPBE": {"on_each_member's_sign": {"agree": 2, "disagree": 0}, "on_each_pair's_order": {"agree": 1, "disagree": 0}}, "all methods": {"on_each_member's_sign": {"agree": 1, "disagree": 1}, "on_each_pair's_order": {"agree": 1, "disagree": 0}}, "HSE06-D3(BJ) against r²SCAN+rVV10": {"on_each_member's_sign": {"agree": 2, "disagree": 0}, "on_each_pair's_order": {"agree": 1, "disagree": 0}, "mean_difference": -0.03, "mean_absolute_difference_as_percent_of_the_mean_size": 11.8, "mean_absolute_difference_in_changes_between_members_as_percent_of_their_mean_size": 12.1}, "rev-vdW-DF2 against r²SCAN+rVV10": {"on_each_member's_sign": {"agree": 2, "disagree": 0}, "on_each_pair's_order": {"agree": 1, "disagree": 0}, "mean_difference": 0.075, "mean_absolute_difference_as_percent_of_the_mean_size": 29.4, "mean_absolute_difference_in_changes_between_members_as_percent_of_their_mean_size": 15.2}, "ωB97M-V against r²SCAN+rVV10": {"on_each_member's_sign": {"agree": 2, "disagree": 0}, "on_each_pair's_order": {"agree": 1, "disagree": 0}, "mean_difference": -0.045, "mean_absolute_difference_as_percent_of_the_mean_size": 17.6, "mean_absolute_difference_in_changes_between_members_as_percent_of_their_mean_size": 15.2}, "RPBE against r²SCAN+rVV10": {"on_each_member's_sign": {"agree": 1, "disagree": 1}, "on_each_pair's_order": {"agree": 1, "disagree": 0}, "mean_difference": 0.205, "mean_absolute_difference_as_percent_of_the_mean_size": 80.4, "mean_absolute_difference_in_changes_between_members_as_percent_of_their_mean_size": 33.3}}}]}